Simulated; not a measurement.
{"formula": "DyFeO3", "space_group": "Pnma", "property": "magnetic ground state among collinear orders", "method": {"name": "r²SCAN+U (U = 2.5 eV on Fe)", "program": "our DFT code", "known_error": "On oxides and halides with a U in our tests, it told rightly whether a magnet has a net moment or is an antiferromagnet in 158 of 184, missed measured ordered moments by 0.3 μB on average, and gave an order to 10 of 11 that really have none. Its competing phases and elements may have used one too. Put on one zero, their energies agreed within 0.13 meV per atom in nine of ten, but about one magnetic run in fifty ended in another state."}, "notes": ["The moments are spins alone, and a site's is that within a sphere whose radius is about 0.4 of its atom's shortest bond.", "Dy is calculated as trivalent, with its 4f electrons held in the core, so their moment and levels are left out. Its PAW file is pslibrary's, regenerated with an added f projector that was set by agreement with VASP.", "In our tests on oxides, the gap in r²SCAN with a U missed measured ones by 0.5 eV on average, and was about as often too wide as too narrow."], "caution": "Some of these results are doubtful; see the notes after them.", "structure": {"cell": {"a": 5.599, "b": 7.617, "c": 5.272}, "sites": [["Dy", "4c", 0.0696, 0.25, 0.4803], ["Fe", "4a", 0, 0, 0], ["O", "4c", 0.4597, 0.25, 0.6132], ["O", "8d", 0.1956, 0.5581, 0.6928]], "relaxed_in": "r²SCAN+U (U = 2.5 eV on Fe)", "starting_structure": "a measured one from the Crystallography Open Database"}, "values": {"magnetic_order_without_4f_moments": "antiferromagnetic", "kind_of_order_is_decided_in_this_method": true, "net_moment_without_4f_moments_μB_per_formula_unit": 0.0, "site_moments_without_4f_moments_μB": {"Fe": [3.93, -3.93]}, "list_of_orders": [{"order": "the ground state's order (spins opposed in all of the Fe–Fe pairs at 3.82 Å, all at 3.86 Å and none at 5.29 Å)", "energy_meV_per_magnetic_atom": -202}, {"order": "spins opposed in half of the Fe–Fe pairs at 3.82 Å, all at 3.86 Å and none at 5.29 Å", "energy_meV_per_magnetic_atom": -173}, {"order": "spins opposed in none of the Fe–Fe pairs at 3.82 Å, all at 3.86 Å and none at 5.29 Å", "energy_meV_per_magnetic_atom": -144}, {"order": "spins opposed in all of the Fe–Fe pairs at 3.82 Å, half at 3.86 Å and none at 5.29 Å", "energy_meV_per_magnetic_atom": -140}, {"order": "parallel spins", "energy_meV_per_magnetic_atom": 0}]}, "measured": ["The measured magnetic order of its Dy atoms is antiferromagnetic, in a non-collinear pattern, at 1.5 K, by neutron diffraction, on a single crystal (Wang et al., arXiv:1603.07878, 2016). The calculation holds the 4f electrons of Dy in the core, and so leaves out their moments.", "The measured magnetic order of its Fe atoms is antiferromagnetic, in a mainly G-type pattern, at 10 K, by neutron diffraction, on a single crystal (Wang et al., arXiv:1603.07878, 2016).", "A real order can be non-collinear, or repeat over a longer distance than any of the few arrangements that are calculated."], "ground_state": {"method": "r²SCAN+U", "program": "our DFT code", "energy_above_hull_meV_per_atom": 0}, "notes_on_the_results": {"notes": ["By their coarse meshes of k-points, the list's energies can be several meV off.", "Spins are opposed in all of the Fe–Fe pairs at 3.81 Å and in all at 3.85 Å. The spins form alternating (110) layers, 2.3 Å apart. The pairs that O bridges at over 140° are Fe–O–Fe at 3.81 Å (143°) and 3.85 Å (144°), all opposed.", "This is the lowest state found from 18 collinear starts. The list's distances and energies, per Fe, are from rougher runs with fewer k-points, on the structure relaxed from parallel spins. With the two compared states relaxed and with the full k-points, this state lies 207 meV per Fe below parallel spins. The list leaves out further states, from −138 up."]}}